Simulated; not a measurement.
{"material": "monolayer arsenene on Cu(111)", "family": "contacts to monolayer semiconductors", "design": {"channel": "arsenene", "contact": "Cu", "face": null}, "system": "monolayer arsenene on Cu(111)", "channel": "arsenene", "contact": "Cu", "contact_structure": "fcc", "contact_face": "(111)", "method": "One unstrained sheet on a slab of the contact, relaxed in r²SCAN+rVV10 by our DFT code, with 0.1 eV of Gaussian smearing, from a structure that the learned potential PET-MAD had chosen and relaxed. The free sheet's HSE06 band edges, with spin–orbit shifts from r²SCAN in VASP, are placed by the electrostatic potential at the sheet's innermost atoms. The values are the cells' weighted mean.", "check_against_measurements": {"summary": "Against published spectra of 18 monolayers on clean conductors (such as those of Bruix et al.), hole barriers were 0.20 eV off (root mean square, and 0.64 at worst), and the change from one channel to another 0.13 eV off, while three monolayer transistors' electron barriers (Xing et al. and Liu et al.) were 0.16 to 0.63 eV under the calculated ones. The change from one contact to another is much less sure: in those spectra it was 0.23 eV off, no better than predicting no change (0.20), and in devices, mostly of thicker flakes that were calculated as one sheet, it was 0.34 eV off against 0.42, a gain that rests on one laboratory's series, with only 5 of 14 large calculated changes measured at half their size or more. One more measured contact gave no result, as its relaxation didn't settle. A later comparison, with one spectrum each of MoSSe, WSSe, PtTe₂, phosphorene, arsenene and PbI₂ (such as that of Sakano et al.), was worse: their hole barriers were 0.38 eV off (0.73 for phosphorene), and a change of channel 0.41 eV, against 0.73 for predicting none. Beyond those, only the dichalcogenides of Mo and W, PtSe₂, InSe and GaSe were compared. The other properties, the metallic compounds and most of the other contacts weren't.", "properties": {"electron barrier": {"bar": "missed, with an error of 0.23 eV in a change of contact in spectra, against 0.20 for predicting no change, though it met the bar in devices and, over all the spectra, for a change of channel", "least_change_taken_as_resolved": "0.45 eV"}, "hole barrier": {"bar": "missed, with an error of 0.23 eV in a change of contact in spectra, against 0.20 for predicting no change, though it met the bar in devices and, over all the spectra, for a change of channel", "least_change_taken_as_resolved": "0.45 eV"}}, "failed": {"a barrier's change between two contacts, against spectra": "an error in a change of 0.23 eV, against a bar of 0.40 and 0.20 for predicting no change, though it beat that against devices"}}, "limits": "This is an ideal, clean and static contact to an undoped sheet, unlike a metal that is evaporated straight onto one. The free sheet's edges are moved rigidly, which leaves out the contact's screening of the gap and the mixing of their states. Barriers read from transistors can be far lower. Only pure Fe, Co and Ni have spin, and no charge density wave is looked for, though a contact's free top layer can relax into one. The sheet can shift one thin slab's work function by up to about 0.3 eV.", "caution": "Some of these results are doubtful; see the notes after them.", "definitions": "The electron barrier is the sheet's conduction edge less the Fermi level, and the hole barrier the Fermi level less its valence edge. The spacing is between the two facing planes of atoms. The work of separation parts the two without letting either relax.", "free_sheet": {"structure": "buckled honeycomb", "lattice_A": [3.559, 3.559], "ionisation_energy_eV": 5.683, "electron_affinity_eV": 3.578}, "values": {"electron_barrier_eV": 0.694, "hole_barrier_eV": 1.411, "work_function_of_slab_underside_eV": 4.955, "vacuum_level_change_on_adding_sheet_eV": -0.605, "rigid_work_of_separation_J_per_m2": 1.229, "spacing_between_outer_planes_A": 2.285}, "cells": [{"contact_thickness": "5 planes", "contact_strains": [0.0412, -0.0404], "area_A2": 109.72, "weight": 0.5, "values": {"electron_barrier_eV": 0.677, "hole_barrier_eV": 1.428, "work_function_of_slab_underside_eV": 4.941, "vacuum_level_change_on_adding_sheet_eV": -0.606, "rigid_work_of_separation_J_per_m2": 1.223, "spacing_between_outer_planes_A": 2.286}, "largest_force_eV_per_A": 0.04, "structure_from_learned_potential": {"cell_A": [[-1.78, 9.248, 0.0], [-10.678, -6.165, 0.0], [0.0, 0.0, 25.976]], "symbols": ["As", "As", "As", "As", "As", "As", "As", "As", "As", "As", "As", "As", "As", "As", "As", "As", "As", "As", "As", "As", "Cu", "Cu", "Cu", "Cu", "Cu", "Cu", "Cu", "Cu", "Cu", "Cu", "Cu", "Cu", "Cu", "Cu", "Cu", "Cu", "Cu", "Cu", "Cu", "Cu", "Cu", "Cu", "Cu", "Cu", "Cu", "Cu", "Cu", "Cu", "Cu", "Cu", "Cu", "Cu", "Cu", "Cu", "Cu", "Cu", "Cu", "Cu", "Cu", "Cu", "Cu", "Cu", "Cu", "Cu", "Cu", "Cu", "Cu", "Cu", "Cu", "Cu", "Cu", "Cu", "Cu", "Cu", "Cu", "Cu", "Cu", "Cu", "Cu", "Cu", "Cu", "Cu", "Cu", "Cu", "Cu", "Cu", "Cu", "Cu", "Cu", "Cu", "Cu", "Cu", "Cu", "Cu", "Cu", "Cu", "Cu", "Cu", "Cu", "Cu", "Cu", "Cu", "Cu", "Cu", "Cu", "Cu", "Cu", "Cu", "Cu", "Cu", "Cu", "Cu", "Cu", "Cu", "Cu", "Cu", "Cu", "Cu", "Cu", "Cu"], "positions_A": [[-10.38, 4.454, 17.567], [-8.558, 5.493, 18.896], [-12.143, 7.613, 17.549], [-10.369, 8.6, 18.972], [-6.753, 4.428, 17.555], [-4.975, 5.473, 18.928], [-8.61, 7.584, 17.546], [-6.806, 8.58, 18.942], [-10.368, 10.643, 17.504], [-8.582, 11.62, 18.938], [-5.075, 7.518, 17.503], [-3.296, 8.549, 18.934], [-6.806, 10.616, 17.489], [-5.062, 11.658, 18.936], [-1.523, 7.533, 17.512], [0.276, 8.539, 18.915], [-3.288, 10.604, 17.549], [-1.505, 11.686, 18.901], [-4.968, 13.697, 17.506], [-3.259, 14.749, 18.976], [-8.664, -4.918, 15.227], [-10.72, -3.532, 15.162], [-6.529, -3.69, 15.162], [-8.579, -2.312, 15.206], [-10.613, -0.94, 15.228], [-4.393, -2.453, 15.218], [-6.461, -1.087, 15.226], [-8.488, 0.354, 15.213], [-10.543, 1.698, 15.176], [-2.29, -1.236, 15.208], [-4.304, 0.184, 15.202], [-6.335, 1.537, 15.2], [-8.403, 2.928, 15.206], [-0.121, 0.005, 15.2], [-2.148, 1.39, 15.228], [-4.233, 2.786, 15.187], [-6.28, 4.181, 15.227], [-2.097, 4.012, 15.225], [-4.107, 5.39, 15.194], [-1.986, 6.668, 15.22], [-11.064, 3.031, 13.163], [-0.653, 1.336, 13.163], [-8.928, 4.264, 13.163], [-9.195, -3.596, 13.163], [-11.242, -2.209, 13.163], [-6.793, 5.497, 13.163], [-7.06, -2.363, 13.163], [-9.106, -0.976, 13.163], [-11.153, 0.411, 13.163], [-4.657, 6.73, 13.163], [-4.924, -1.13, 13.163], [-6.97, 0.257, 13.163], [-9.017, 1.644, 13.163], [-2.521, 7.963, 13.163], [-2.788, 0.103, 13.163], [-4.835, 1.49, 13.163], [-6.882, 2.877, 13.163], [-2.699, 2.723, 13.163], [-4.746, 4.11, 13.163], [-2.61, 5.343, 13.163], [-11.805, 1.747, 11.106], [-1.394, 0.051, 11.106], [-9.67, 2.98, 11.106], [-9.937, -4.881, 11.106], [-1.305, 2.672, 11.106], [-7.534, 4.213, 11.106], [-7.801, -3.648, 11.106], [-9.848, -2.26, 11.106], [-1.216, 5.292, 11.106], [-5.398, 5.446, 11.106], [-5.665, -2.415, 11.106], [-7.712, -1.028, 11.106], [-9.759, 0.36, 11.106], [-3.263, 6.679, 11.106], [-3.53, -1.182, 11.106], [-5.576, 0.206, 11.106], [-7.623, 1.593, 11.106], [-3.441, 1.438, 11.106], [-5.487, 2.826, 11.106], [-3.352, 4.059, 11.106], [-1.869, 6.628, 9.046], [-2.136, -1.233, 9.046], [-10.411, 1.695, 9.046], [0.0, 0.0, 9.046], [-2.047, 1.387, 9.046], [-8.276, 2.928, 9.046], [-8.543, -4.932, 9.046], [-10.589, -3.545, 9.046], [-1.958, 4.007, 9.046], [-6.14, 4.161, 9.046], [-6.407, -3.699, 9.046], [-8.454, -2.312, 9.046], [-10.5, -0.925, 9.046], [-4.004, 5.394, 9.046], [-4.271, -2.466, 9.046], [-6.318, -1.079, 9.046], [-8.365, 0.308, 9.046], [-4.182, 0.154, 9.046], [-6.229, 1.541, 9.046], [-4.093, 2.774, 9.046], [-2.61, 5.343, 7.0], [-4.657, 6.73, 7.0], [-11.153, 0.411, 7.0], [-2.521, 7.963, 7.0], [-2.788, 0.103, 7.0], [-9.017, 1.644, 7.0], [-11.064, 3.031, 7.0], [-0.653, 1.336, 7.0], [-2.699, 2.723, 7.0], [-6.882, 2.877, 7.0], [-8.928, 4.264, 7.0], [-9.195, -3.596, 7.0], [-11.242, -2.209, 7.0], [-4.746, 4.11, 7.0], [-6.793, 5.497, 7.0], [-7.06, -2.363, 7.0], [-9.106, -0.976, 7.0], [-4.924, -1.13, 7.0], [-6.97, 0.257, 7.0], [-4.835, 1.49, 7.0]]}, "structure_after_dft": {"cell_A": [[-1.78, 9.248, 0.0], [-10.678, -6.165, 0.0], [0.0, 0.0, 25.976]], "symbols": ["As", "As", "As", "As", "As", "As", "As", "As", "As", "As", "As", "As", "As", "As", "As", "As", "As", "As", "As", "As", "Cu", "Cu", "Cu", "Cu", "Cu", "Cu", "Cu", "Cu", "Cu", "Cu", "Cu", "Cu", "Cu", "Cu", "Cu", "Cu", "Cu", "Cu", "Cu", "Cu", "Cu", "Cu", "Cu", "Cu", "Cu", "Cu", "Cu", "Cu", "Cu", "Cu", "Cu", "Cu", "Cu", "Cu", "Cu", "Cu", "Cu", "Cu", "Cu", "Cu", "Cu", "Cu", "Cu", "Cu", "Cu", "Cu", "Cu", "Cu", "Cu", "Cu", "Cu", "Cu", "Cu", "Cu", "Cu", "Cu", "Cu", "Cu", "Cu", "Cu", "Cu", "Cu", "Cu", "Cu", "Cu", "Cu", "Cu", "Cu", "Cu", "Cu", "Cu", "Cu", "Cu", "Cu", "Cu", "Cu", "Cu", "Cu", "Cu", "Cu", "Cu", "Cu", "Cu", "Cu", "Cu", "Cu", "Cu", "Cu", "Cu", "Cu", "Cu", "Cu", "Cu", "Cu", "Cu", "Cu", "Cu", "Cu", "Cu", "Cu"], "positions_A": [[-10.373, 4.458, 17.586], [-8.564, 5.506, 18.92], [-12.134, 7.566, 17.51], [-10.364, 8.602, 18.92], [-6.795, 4.449, 17.535], [-4.992, 5.498, 18.876], [-8.592, 7.563, 17.526], [-6.786, 8.601, 18.887], [-10.372, 10.637, 17.468], [-8.581, 11.623, 18.895], [-5.05, 7.544, 17.452], [-3.266, 8.56, 18.878], [-6.814, 10.631, 17.428], [-5.071, 11.679, 18.872], [-1.473, 7.559, 17.456], [0.302, 8.538, 18.914], [-3.268, 10.632, 17.522], [-1.5, 11.681, 18.916], [-5.004, 13.719, 17.44], [-3.259, 14.758, 18.886], [-8.654, -4.918, 15.23], [-10.713, -3.531, 15.189], [-6.515, -3.69, 15.185], [-8.571, -2.314, 15.198], [-10.605, -0.934, 15.213], [-4.387, -2.454, 15.204], [-6.45, -1.085, 15.216], [-8.478, 0.346, 15.208], [-10.54, 1.679, 15.209], [-2.275, -1.242, 15.209], [-4.284, 0.183, 15.21], [-6.333, 1.526, 15.208], [-8.401, 2.93, 15.201], [-0.104, 0.009, 15.199], [-2.143, 1.387, 15.211], [-4.231, 2.788, 15.207], [-6.27, 4.176, 15.213], [-2.081, 4.008, 15.202], [-4.098, 5.387, 15.215], [-1.988, 6.656, 15.202], [-11.064, 3.031, 13.166], [-0.653, 1.336, 13.166], [-8.928, 4.264, 13.166], [-9.195, -3.596, 13.166], [-11.242, -2.209, 13.166], [-6.793, 5.497, 13.166], [-7.06, -2.363, 13.166], [-9.106, -0.976, 13.166], [-11.153, 0.411, 13.166], [-4.657, 6.73, 13.166], [-4.924, -1.13, 13.166], [-6.97, 0.257, 13.166], [-9.017, 1.644, 13.166], [-2.521, 7.963, 13.166], [-2.788, 0.103, 13.166], [-4.835, 1.49, 13.166], [-6.882, 2.877, 13.166], [-2.699, 2.723, 13.166], [-4.746, 4.11, 13.166], [-2.61, 5.343, 13.166], [-11.805, 1.747, 11.11], [-1.394, 0.051, 11.11], [-9.67, 2.98, 11.11], [-9.937, -4.881, 11.11], [-1.305, 2.672, 11.11], [-7.534, 4.213, 11.11], [-7.801, -3.648, 11.11], [-9.848, -2.26, 11.11], [-1.216, 5.292, 11.11], [-5.398, 5.446, 11.11], [-5.665, -2.415, 11.11], [-7.712, -1.028, 11.11], [-9.759, 0.36, 11.11], [-3.263, 6.679, 11.11], [-3.53, -1.182, 11.11], [-5.576, 0.206, 11.11], [-7.623, 1.593, 11.11], [-3.441, 1.438, 11.11], [-5.487, 2.826, 11.11], [-3.352, 4.059, 11.11], [-1.869, 6.628, 9.056], [-2.136, -1.233, 9.056], [-10.411, 1.695, 9.056], [0.0, 0.0, 9.056], [-2.047, 1.387, 9.056], [-8.276, 2.928, 9.056], [-8.543, -4.932, 9.056], [-10.589, -3.545, 9.056], [-1.958, 4.007, 9.056], [-6.14, 4.161, 9.056], [-6.407, -3.699, 9.056], [-8.454, -2.312, 9.056], [-10.5, -0.925, 9.056], [-4.004, 5.394, 9.056], [-4.271, -2.466, 9.056], [-6.318, -1.079, 9.056], [-8.365, 0.308, 9.056], [-4.182, 0.154, 9.056], [-6.229, 1.541, 9.056], [-4.093, 2.774, 9.056], [-2.61, 5.343, 7.016], [-4.657, 6.73, 7.016], [-11.153, 0.411, 7.016], [-2.521, 7.963, 7.016], [-2.788, 0.103, 7.016], [-9.017, 1.644, 7.016], [-11.064, 3.031, 7.016], [-0.653, 1.336, 7.016], [-2.699, 2.723, 7.016], [-6.882, 2.877, 7.016], [-8.928, 4.264, 7.016], [-9.195, -3.596, 7.016], [-11.242, -2.209, 7.016], [-4.746, 4.11, 7.016], [-6.793, 5.497, 7.016], [-7.06, -2.363, 7.016], [-9.106, -0.976, 7.016], [-4.924, -1.13, 7.016], [-6.97, 0.257, 7.016], [-4.835, 1.49, 7.016]]}}, {"contact_thickness": "6 planes", "contact_strains": [0.0412, -0.0404], "area_A2": 109.72, "weight": 0.5, "values": {"electron_barrier_eV": 0.71, "hole_barrier_eV": 1.394, "work_function_of_slab_underside_eV": 4.969, "vacuum_level_change_on_adding_sheet_eV": -0.604, "rigid_work_of_separation_J_per_m2": 1.234, "spacing_between_outer_planes_A": 2.283}, "largest_force_eV_per_A": 0.014, "structure_from_learned_potential": {"cell_A": [[-1.78, 9.248, 0.0], [-10.678, -6.165, 0.0], [0.0, 0.0, 28.052]], "symbols": ["As", "As", "As", "As", "As", "As", "As", "As", "As", "As", "As", "As", "As", "As", "As", "As", "As", "As", "As", "As", "Cu", "Cu", "Cu", "Cu", "Cu", "Cu", "Cu", "Cu", "Cu", "Cu", "Cu", "Cu", "Cu", "Cu", "Cu", "Cu", "Cu", "Cu", "Cu", "Cu", "Cu", "Cu", "Cu", "Cu", "Cu", "Cu", "Cu", "Cu", "Cu", "Cu", "Cu", "Cu", "Cu", "Cu", "Cu", "Cu", "Cu", "Cu", "Cu", "Cu", "Cu", "Cu", "Cu", "Cu", "Cu", "Cu", "Cu", "Cu", "Cu", "Cu", "Cu", "Cu", "Cu", "Cu", "Cu", "Cu", "Cu", "Cu", "Cu", "Cu", "Cu", "Cu", "Cu", "Cu", "Cu", "Cu", "Cu", "Cu", "Cu", "Cu", "Cu", "Cu", "Cu", "Cu", "Cu", "Cu", "Cu", "Cu", "Cu", "Cu", "Cu", "Cu", "Cu", "Cu", "Cu", "Cu", "Cu", "Cu", "Cu", "Cu", "Cu", "Cu", "Cu", "Cu", "Cu", "Cu", "Cu", "Cu", "Cu", "Cu", "Cu", "Cu", "Cu", "Cu", "Cu", "Cu", "Cu", "Cu", "Cu", "Cu", "Cu", "Cu", "Cu", "Cu", "Cu", "Cu", "Cu", "Cu", "Cu", "Cu"], "positions_A": [[-10.379, 4.457, 19.642], [-8.556, 5.494, 20.973], [-12.141, 7.615, 19.626], [-10.367, 8.603, 21.048], [-6.751, 4.429, 19.63], [-4.972, 5.473, 21.003], [-8.609, 7.584, 19.622], [-6.806, 8.579, 21.016], [-10.369, 10.645, 19.58], [-8.582, 11.621, 21.013], [-5.074, 7.517, 19.578], [-3.297, 8.55, 21.009], [-6.805, 10.616, 19.564], [-5.061, 11.658, 21.01], [-1.524, 7.535, 19.588], [0.274, 8.543, 20.99], [-3.287, 10.605, 19.624], [-1.504, 11.688, 20.978], [-4.964, 13.697, 19.581], [-3.257, 14.751, 21.052], [-8.665, -4.922, 17.301], [-10.721, -3.535, 17.235], [-6.53, -3.693, 17.235], [-8.58, -2.314, 17.279], [-10.614, -0.943, 17.304], [-4.394, -2.456, 17.292], [-6.461, -1.09, 17.301], [-8.488, 0.35, 17.288], [-10.543, 1.695, 17.249], [-2.29, -1.238, 17.282], [-4.305, 0.181, 17.275], [-6.336, 1.534, 17.274], [-8.404, 2.926, 17.28], [-0.122, 0.002, 17.273], [-2.15, 1.387, 17.302], [-4.234, 2.783, 17.26], [-6.28, 4.177, 17.302], [-2.097, 4.009, 17.298], [-4.108, 5.387, 17.268], [-1.987, 6.665, 17.295], [-11.064, 3.031, 15.235], [-0.653, 1.336, 15.235], [-8.928, 4.264, 15.235], [-9.195, -3.596, 15.235], [-11.242, -2.209, 15.235], [-6.793, 5.497, 15.235], [-7.06, -2.363, 15.235], [-9.106, -0.976, 15.235], [-11.153, 0.411, 15.235], [-4.657, 6.73, 15.235], [-4.924, -1.13, 15.235], [-6.97, 0.257, 15.235], [-9.017, 1.644, 15.235], [-2.521, 7.963, 15.235], [-2.788, 0.103, 15.235], [-4.835, 1.49, 15.235], [-6.882, 2.877, 15.235], [-2.699, 2.723, 15.235], [-4.746, 4.11, 15.235], [-2.61, 5.343, 15.235], [-11.805, 1.747, 13.175], [-1.394, 0.051, 13.175], [-9.67, 2.98, 13.175], [-9.937, -4.881, 13.175], [-1.305, 2.672, 13.175], [-7.534, 4.213, 13.175], [-7.801, -3.648, 13.175], [-9.848, -2.26, 13.175], [-1.216, 5.292, 13.175], [-5.398, 5.446, 13.175], [-5.665, -2.415, 13.175], [-7.712, -1.028, 13.175], [-9.759, 0.36, 13.175], [-3.263, 6.679, 13.175], [-3.53, -1.182, 13.175], [-5.576, 0.206, 13.175], [-7.623, 1.593, 13.175], [-3.441, 1.438, 13.175], [-5.487, 2.826, 13.175], [-3.352, 4.059, 13.175], [-1.869, 6.628, 11.107], [-2.136, -1.233, 11.107], [-10.411, 1.695, 11.107], [0.0, 0.0, 11.107], [-2.047, 1.387, 11.107], [-8.276, 2.928, 11.107], [-8.543, -4.932, 11.107], [-10.589, -3.545, 11.107], [-1.958, 4.007, 11.107], [-6.14, 4.161, 11.107], [-6.407, -3.699, 11.107], [-8.454, -2.312, 11.107], [-10.5, -0.925, 11.107], [-4.004, 5.394, 11.107], [-4.271, -2.466, 11.107], [-6.318, -1.079, 11.107], [-8.365, 0.308, 11.107], [-4.182, 0.154, 11.107], [-6.229, 1.541, 11.107], [-4.093, 2.774, 11.107], [-2.61, 5.343, 9.046], [-4.657, 6.73, 9.046], [-11.153, 0.411, 9.046], [-2.521, 7.963, 9.046], [-2.788, 0.103, 9.046], [-9.017, 1.644, 9.046], [-11.064, 3.031, 9.046], [-0.653, 1.336, 9.046], [-2.699, 2.723, 9.046], [-6.882, 2.877, 9.046], [-8.928, 4.264, 9.046], [-9.195, -3.596, 9.046], [-11.242, -2.209, 9.046], [-4.746, 4.11, 9.046], [-6.793, 5.497, 9.046], [-7.06, -2.363, 9.046], [-9.106, -0.976, 9.046], [-4.924, -1.13, 9.046], [-6.97, 0.257, 9.046], [-4.835, 1.49, 9.046], [-3.352, 4.059, 7.0], [-5.398, 5.446, 7.0], [-1.216, 5.292, 7.0], [-3.263, 6.679, 7.0], [-3.53, -1.182, 7.0], [-9.759, 0.36, 7.0], [-11.805, 1.747, 7.0], [-1.394, 0.051, 7.0], [-3.441, 1.438, 7.0], [-7.623, 1.593, 7.0], [-9.67, 2.98, 7.0], [-9.937, -4.881, 7.0], [-1.305, 2.672, 7.0], [-5.487, 2.826, 7.0], [-7.534, 4.213, 7.0], [-7.801, -3.648, 7.0], [-9.848, -2.26, 7.0], [-5.665, -2.415, 7.0], [-7.712, -1.028, 7.0], [-5.576, 0.206, 7.0]]}, "structure_after_dft": {"cell_A": [[-1.78, 9.248, 0.0], [-10.678, -6.165, 0.0], [0.0, 0.0, 28.052]], "symbols": ["As", "As", "As", "As", "As", "As", "As", "As", "As", "As", "As", "As", "As", "As", "As", "As", "As", "As", "As", "As", "Cu", "Cu", "Cu", "Cu", "Cu", "Cu", "Cu", "Cu", "Cu", "Cu", "Cu", "Cu", "Cu", "Cu", "Cu", "Cu", "Cu", "Cu", "Cu", "Cu", "Cu", "Cu", "Cu", "Cu", "Cu", "Cu", "Cu", "Cu", "Cu", "Cu", "Cu", "Cu", "Cu", "Cu", "Cu", "Cu", "Cu", "Cu", "Cu", "Cu", "Cu", "Cu", "Cu", "Cu", "Cu", "Cu", "Cu", "Cu", "Cu", "Cu", "Cu", "Cu", "Cu", "Cu", "Cu", "Cu", "Cu", "Cu", "Cu", "Cu", "Cu", "Cu", "Cu", "Cu", "Cu", "Cu", "Cu", "Cu", "Cu", "Cu", "Cu", "Cu", "Cu", "Cu", "Cu", "Cu", "Cu", "Cu", "Cu", "Cu", "Cu", "Cu", "Cu", "Cu", "Cu", "Cu", "Cu", "Cu", "Cu", "Cu", "Cu", "Cu", "Cu", "Cu", "Cu", "Cu", "Cu", "Cu", "Cu", "Cu", "Cu", "Cu", "Cu", "Cu", "Cu", "Cu", "Cu", "Cu", "Cu", "Cu", "Cu", "Cu", "Cu", "Cu", "Cu", "Cu", "Cu", "Cu", "Cu", "Cu"], "positions_A": [[-10.372, 4.469, 19.651], [-8.562, 5.51, 20.984], [-12.132, 7.579, 19.576], [-10.362, 8.615, 20.978], [-6.79, 4.458, 19.603], [-4.987, 5.502, 20.946], [-8.594, 7.568, 19.594], [-6.789, 8.607, 20.951], [-10.37, 10.657, 19.525], [-8.577, 11.63, 20.956], [-5.054, 7.547, 19.525], [-3.266, 8.567, 20.943], [-6.81, 10.639, 19.491], [-5.064, 11.678, 20.941], [-1.481, 7.564, 19.519], [0.298, 8.542, 20.968], [-3.262, 10.637, 19.585], [-1.498, 11.692, 20.978], [-4.999, 13.717, 19.514], [-3.255, 14.763, 20.953], [-8.662, -4.919, 17.292], [-10.724, -3.532, 17.262], [-6.522, -3.692, 17.258], [-8.579, -2.318, 17.266], [-10.613, -0.934, 17.28], [-4.393, -2.457, 17.274], [-6.458, -1.084, 17.283], [-8.488, 0.339, 17.277], [-10.548, 1.678, 17.277], [-2.281, -1.24, 17.275], [-4.293, 0.176, 17.278], [-6.343, 1.522, 17.276], [-8.407, 2.927, 17.272], [-0.111, 0.003, 17.271], [-2.153, 1.383, 17.277], [-4.239, 2.785, 17.277], [-6.276, 4.173, 17.281], [-2.09, 4.005, 17.275], [-4.108, 5.388, 17.276], [-1.997, 6.651, 17.273], [-11.064, 3.031, 15.232], [-0.653, 1.336, 15.232], [-8.928, 4.264, 15.232], [-9.195, -3.596, 15.232], [-11.242, -2.209, 15.232], [-6.793, 5.497, 15.232], [-7.06, -2.363, 15.232], [-9.106, -0.976, 15.232], [-11.153, 0.411, 15.232], [-4.657, 6.73, 15.232], [-4.924, -1.13, 15.232], [-6.97, 0.257, 15.232], [-9.017, 1.644, 15.232], [-2.521, 7.963, 15.232], [-2.788, 0.103, 15.232], [-4.835, 1.49, 15.232], [-6.882, 2.877, 15.232], [-2.699, 2.723, 15.232], [-4.746, 4.11, 15.232], [-2.61, 5.343, 15.232], [-11.805, 1.747, 13.178], [-1.394, 0.051, 13.178], [-9.67, 2.98, 13.178], [-9.937, -4.881, 13.178], [-1.305, 2.672, 13.178], [-7.534, 4.213, 13.178], [-7.801, -3.648, 13.178], [-9.848, -2.26, 13.178], [-1.216, 5.292, 13.178], [-5.398, 5.446, 13.178], [-5.665, -2.415, 13.178], [-7.712, -1.028, 13.178], [-9.759, 0.36, 13.178], [-3.263, 6.679, 13.178], [-3.53, -1.182, 13.178], [-5.576, 0.206, 13.178], [-7.623, 1.593, 13.178], [-3.441, 1.438, 13.178], [-5.487, 2.826, 13.178], [-3.352, 4.059, 13.178], [-1.869, 6.628, 11.117], [-2.136, -1.233, 11.117], [-10.411, 1.695, 11.117], [0.0, 0.0, 11.117], [-2.047, 1.387, 11.117], [-8.276, 2.928, 11.117], [-8.543, -4.932, 11.117], [-10.589, -3.545, 11.117], [-1.958, 4.007, 11.117], [-6.14, 4.161, 11.117], [-6.407, -3.699, 11.117], [-8.454, -2.312, 11.117], [-10.5, -0.925, 11.117], [-4.004, 5.394, 11.117], [-4.271, -2.466, 11.117], [-6.318, -1.079, 11.117], [-8.365, 0.308, 11.117], [-4.182, 0.154, 11.117], [-6.229, 1.541, 11.117], [-4.093, 2.774, 11.117], [-2.61, 5.343, 9.063], [-4.657, 6.73, 9.063], [-11.153, 0.411, 9.063], [-2.521, 7.963, 9.063], [-2.788, 0.103, 9.063], [-9.017, 1.644, 9.063], [-11.064, 3.031, 9.063], [-0.653, 1.336, 9.063], [-2.699, 2.723, 9.063], [-6.882, 2.877, 9.063], [-8.928, 4.264, 9.063], [-9.195, -3.596, 9.063], [-11.242, -2.209, 9.063], [-4.746, 4.11, 9.063], [-6.793, 5.497, 9.063], [-7.06, -2.363, 9.063], [-9.106, -0.976, 9.063], [-4.924, -1.13, 9.063], [-6.97, 0.257, 9.063], [-4.835, 1.49, 9.063], [-3.352, 4.059, 7.021], [-5.398, 5.446, 7.021], [-1.216, 5.292, 7.021], [-3.263, 6.679, 7.021], [-3.53, -1.182, 7.021], [-9.759, 0.36, 7.021], [-11.805, 1.747, 7.021], [-1.394, 0.051, 7.021], [-3.441, 1.438, 7.021], [-7.623, 1.593, 7.021], [-9.67, 2.98, 7.021], [-9.937, -4.881, 7.021], [-1.305, 2.672, 7.021], [-5.487, 2.826, 7.021], [-7.534, 4.213, 7.021], [-7.801, -3.648, 7.021], [-9.848, -2.26, 7.021], [-5.665, -2.415, 7.021], [-7.712, -1.028, 7.021], [-5.576, 0.206, 7.021]]}}], "notes_on_the_results": {"notes": ["the sheet is chemically bound, by over 1 J/m², so mixed states may lie in its gap, and the barriers only say where the free sheet's edges would lie"]}, "run_times": ["starting structure from the learned potential PET-MAD, 2 runs (120 to 140 atoms): 43 to 47 s each on 16 vCPUs (AMD EPYC).", "r²SCAN+rVV10 relaxation in our DFT code, 2 runs (120 to 140 atoms): 519 to 2,026 s each on 60 vCPUs (AMD EPYC, Intel Xeon).", "r²SCAN+rVV10 single point in our DFT code, 2 runs (120 to 140 atoms): 307 to 606 s each on 60 vCPUs (AMD EPYC).", "r²SCAN+rVV10 single points on the whole and its two parts in our DFT code, 2 runs (120 to 140 atoms): 192 to 275 s each on 60 vCPUs (AMD EPYC, Intel Xeon)."]}